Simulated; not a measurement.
{"formula": "YRh2B2", "space_group": "Fddd", "property": "orbital make-up of the electronic states", "method": {"name": "r²SCAN, with Löwdin's projections of the states", "program": "our DFT code", "known_error": "In our tests on 61 crystals, our DFT code and VASP agreed within 0.05 eV on a centre and 1 point on a share nine times in ten, but another choice of orbitals often changes a share by 10 to 60% of itself, and typically moves a centre by 0.1 eV, or by 0.3 for an early metal's d and 0.7 for a metal's p."}, "notes": ["Our DFT code projects the states on free atoms' orbitals, made orthogonal by Löwdin's method, and our own script averages over energy, so counts and shares are approximate.", "A shell's centre is the mean energy of the middle 80% of its filled states, over all its element's atoms, and its marks are the means around their 10% and 90% points. Its count includes its share of the bonds, so a formally empty shell has one too.", "Energies are from the Fermi level, and states are counted down to −12 eV, or −17 for Y 4d and B 2p. A shell may have gaps between its marks, so its centre is a mean and needn't be a level. Weight in a distant band can pull a mark far out, and the centre too.", "Densities of states are of both spins, and are converged to about 5%, except beside narrow peaks and in dips. Those at the Fermi level are averaged over about 0.1 eV, so beside a steep edge they take in its tail.", "The rest of the states lies in shells that aren't named, such as most elements' outer s, or in no orbital, as between the atoms. Most metals' empty p shells aren't projected on, so their neighbours' counts and shares take in part of that weight.", "The d shell of Y is wide enough to take in part of the neighbours' states, so its weight in the filled states and at the Fermi level can be too high."], "caution": "The crystal's structure or ground state is in some doubt; see the notes after the results.", "structure": {"origin_choice": 2, "cell": {"a": 6.19, "b": 9.138, "c": 10.078}, "sites": [["Y", "8a", 0.125, 0.125, 0.125], ["Rh", "16g", 0.125, 0.125, 0.4915], ["B", "16f", 0.125, 0.4403, 0.125]], "relaxed_in": "r²SCAN", "starting_structure": "a calculated one from the Open Quantum Materials Database"}, "values": {"filled_shells": {"Y 4d": {"electrons_per_atom": 1.8, "centre_eV": -3.13, "lower_mark_eV": -7.7, "upper_mark_eV": -0.4}, "Rh 4d": {"electrons_per_atom": 8.1, "centre_eV": -3.97, "lower_mark_eV": -6.7, "upper_mark_eV": -2.0}, "B 2p": {"electrons_per_atom": 2.4, "centre_eV": -4.16, "lower_mark_eV": -6.1, "upper_mark_eV": -1.2}}, "states_at_the_fermi_level_per_eV_per_atom": 0.39, "mean_states_per_eV_per_atom_in_ranges_from_the_fermi_level": {"−1.5 to 0 eV": 0.28, "−0.3 to 0 eV": 0.36, "0 to 0.3 eV": 0.42, "0 to 1.5 eV": 0.49}, "shares_at_the_fermi_level_percent": {"Rh 4d": 35, "Y 4d": 31, "B 2p": 25, "the rest": 9}, "states_at_the_fermi_level_per_eV_per_atom_of_its_element": {"Y 4d": 0.6, "Rh 4d": 0.34, "B 2p": 0.24}}, "ground_state": {"method": "r²SCAN", "program": "our DFT code", "energy_above_hull_meV_per_atom": 24, "magnetic_order": "none"}, "notes_on_the_results": {"notes": ["Within 1.5 eV of the Fermi level the density of states, per eV and atom and averaged over about 0.1 eV, is highest (0.65) at +0.45 eV. Within 1.5 eV of the Fermi level it is lowest (0.20) at −1.00 eV.", "The remaining notes are on the crystal's structure and ground state.", "Learned potentials relaxed some other structures of this formula and put them higher, and DFT didn't calculate them, so one may still be lower."]}, "run_times": {"this_property": ["Our DFT code, r²SCAN single point with density of states (10 atoms, 8×8×8 k-mesh, 15×15×15 k-mesh for the density of states): 22 s on 16 vCPUs (AMD EPYC)."]}}